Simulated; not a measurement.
{"formula": "C20H12FeN8Pt", "space_group": "P-1", "property": "refractive index and optical absorption", "method": {"name": "r²SCAN+rVV10 by independent particles, moved to HSE06's gap, without excitons, local fields, phonons or spin–orbit coupling", "program": "dft"}, "notes": ["Local fields would lower the index and the absorption most for light polarised perpendicular to its layers. In our tests on four layered semiconductors, that index less the one within the layers was 0.2 to 0.6 too high, so a large birefringence may be half the real one, and a small one many times too small or of the wrong sign. If p, d or f levels of Pt form a band edge, spin–orbit coupling mixes them, which can brighten a weak or forbidden transition, though not one that parity forbids, and can shrink the spread between polarisations.", "The onsets share the error of HSE06's gap. In our tests on eight compounds of Cr, Fe, Co or Ni without moments, HSE06's gap was always wider than the measured one, by 0.5 to 2.3 eV, about as much as it lay above plain r²SCAN's.", "The remaining notes are on the crystal's structure and ground state.", "The gap in r²SCAN+rVV10 is typically 20 to 30% too narrow, by our tests."], "caution": "Some of these results are doubtful; see the notes after them.", "structure": {"cell": {"a": 7.058, "b": 7.068, "c": 9.916, "alpha": 72.4, "beta": 74.95, "gamma": 89.86}, "sites": [["Fe", "1a", 0, 0, 0], ["Pt", "1e", 0.5, 0.5, 0], ["C", "2i", 0.0571, 0.2393, 0.4907], ["C", "2i", 0.0802, 0.6138, 0.7109], ["C", "2i", 0.0805, 0.3221, 0.3391], ["C", "2i", 0.1308, 0.7806, 0.4091], ["C", "2i", 0.1407, 0.8612, 0.2589], ["C", "2i", 0.213, 0.1738, 0.5536], ["C", "2i", 0.2677, 0.6332, 0.6109], ["C", "2i", 0.295, 0.7168, 0.4618], ["C", "2i", 0.3057, 0.6997, 0.9762], ["C", "2i", 0.3188, 0.3063, 0.9777], ["N", "2i", 0.0161, 0.0916, 0.7896], ["N", "2i", 0.188, 0.8145, 0.9733], ["N", "2i", 0.1968, 0.1073, 0.6946], ["N", "2i", 0.2033, 0.1929, 0.974], ["H", "2i", 0.0635, 0.5477, 0.8275], ["H", "2i", 0.2254, 0.3368, 0.2626], ["H", "2i", 0.2803, 0.8841, 0.176], ["H", "2i", 0.3602, 0.178, 0.4828], ["H", "2i", 0.3908, 0.5798, 0.6544], ["H", "2i", 0.439, 0.7348, 0.3838]], "relaxed_in": "r²SCAN+rVV10", "starting_structure": "a measured one from the Crystallography Open Database"}, "values": {"refractive_index_at_long_wavelengths": 1.97, "electronic_permittivity": 3.88, "refractive_index_at_589_nm": 2.08, "refractive_index_at_589_nm_by_polarisation": {"at 11° from b": 1.83, "at 47° from a": 2.02, "at 40° from c": 2.34}, "birefringence_at_long_wavelengths": 0.41, "birefringence_at_589_nm": 0.517, "abbe_number": 9.6, "onset_of_direct_absorption_at_1_per_μm_eV": 2.93, "onset_above_band_gap_eV": 0.09, "onset_of_direct_absorption_at_10_per_μm_eV": 3.35, "direct_absorption_at_589_nm_per_μm": 0, "efficiency_of_an_ideal_solar_cell_0.5_μm_thick_by_direct_absorption_percent": 5.4}, "ground_state": {"method": "r²SCAN+rVV10", "program": "dft", "energy_above_hull_meV_per_atom": 250, "magnetic_order": "none"}, "notes_on_the_results": {"notes": ["The shift to HSE06's gap, of 1.19 eV, is probably set by d or f levels. It would then be false for the other transitions, and this spectrum far from the real one.", "Every transition is moved up by 1.19 eV, which makes the least direct gap 2.84 eV, as in HSE06. That is also its band gap.", "The transition across r²SCAN+rVV10's least direct gap, at Γ, is forbidden or nearly so: its Kane energy 2|p|²/m is under 0.01 eV. The first transition at that point whose mean Kane energy is 1 eV or more lies 2.53 eV higher.", "Some polarisation reaches 1 per μm at 2.91 eV, and at 3.38 eV all of them do, a spread of 0.46 eV. The first polarisation lies at 36° from c and the last at 31° from a, 85° apart.", "Up to 10 eV, the mean ε₂, smoothed by 0.1 eV, has peaks of 2.9 at 3.6 eV, 5.8 at 5.4 eV, 7.0 at 5.9 eV and 3.1 at 8.6 eV.", "Sunlight (AM1.5G) offers 2.8 mA/cm² above the band gap of 2.84 eV, of which a film 500 nm thick on a mirror, with no reflection at its front, absorbs 2.3. With only the radiative loss of a perfect absorber with that gap, a film's efficiency would be 5.4%.", "If this gap lies between the filled and the empty d levels of Fe, HSE06 may overstate it, since in pyrite it sets such levels over 1 eV farther apart than GW does (Zhang and Jiang, 2021, Front. Chem. 9, 747972). The onsets would then be too high, and the index too low."], "on_the_method": {"known_error": "In our test on pyrite, in which so large a shift was set by d levels, this method put the edge of absorption over 1 eV too high."}}, "run_times": {"this_property": ["HSE06 single point with band energies (42 atoms, 30 k-points, bands at 7 k-points): 41 s on 32 vCPUs (AMD EPYC).", "r²SCAN+rVV10 single point with independent-particle optics, 2 runs (42 atoms, 48 k-points): 31 s (1 k-point for the optics, 66 empty bands) and 9.2 min (117 empty bands, k·p interpolation between the k-points) on 16 vCPUs (AMD EPYC).", "Together these used 2.9 vCPU-hours."]}}